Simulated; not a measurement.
{"formula": "CaPd", "space_group": "Pm-3m", "property": "relaxed structure and formation energy", "method": {"name": "r²SCAN", "program": "dft", "known_error": "On alloys and other crystals with few anions or none in our tests, it missed measured formation enthalpies by 0.05 eV per atom and volumes by 1.5% on average."}, "notes": ["A learned potential took the relaxation's first steps, and DFT finished it. No distortion of lower symmetry was looked for, except any that an order of spins or orbitals brings, so the crystal may be unstable against one.", "The hull is built from a list of measured and predicted phases of these elements, in the same method. Most of those were relaxed by a learned potential and then loosely by DFT, which in a few left the potential's cell as it was.", "In our tests the cohesive energies of 22 transition metals missed by 0.4 eV per atom on average, and a compound carries its elements' errors in proportion.", "The states at the Fermi level are averaged over about 0.1 eV.", "The formation energy is relative to fcc Ca and fcc Pd (ferromagnetic in r²SCAN, unlike the real metal; the moments lower it by about 10 meV per atom).", "A real form can lie above another if it is made at high pressure or temperature. DFT can also misrank two forms, as r²SCAN puts rutile above anatase, and hcp Co above bcc."], "values": {"formation_energy_eV_per_atom": -0.659, "energy_above_hull_meV_per_atom": 11, "cohesive_energy_eV_per_atom": 3.75, "band_gap_eV": 0.0, "states_at_fermi_level_per_eV_per_atom": 0.33, "unenhanced_sommerfeld_coefficient_mJ_per_K2_per_mol_of_atoms": 0.77, "density_g_per_cm3": 5.65, "volume_Å3_per_atom": 21.51, "magnetic_order": "none", "dimensions_of_bonding": 3, "is_polar": false, "nearest_neighbours_Å": {"Ca–Pd": 3.03}, "neighbours": {"Ca": "8 Pd at 3.03 Å and 6 Ca at 3.50 Å", "Pd": "8 Ca at 3.03 Å and 6 Pd at 3.50 Å"}, "lowest_mixture_of_other_formulas": [{"formula": "Ca5Pd4", "space_group": "Pnma", "share_of_atoms": 0.75, "formation_energy_eV_per_atom": -0.642, "structure_is_by_analogy": true}, {"formula": "CaPd2", "space_group": "Fd-3m", "share_of_atoms": 0.25, "formation_energy_eV_per_atom": -0.716, "structure_is_from": "the Materials Project"}], "energy_above_that_mixture_meV_per_atom": 1}, "structure": {"cell": {"a": 3.504}, "sites": [["Ca", "1a", 0, 0, 0], ["Pd", "1b", 0.5, 0.5, 0.5]], "relaxed_in": "r²SCAN", "before_relaxation": {"source": "a calculated one from the Materials Project", "space_group": "Pm-3m", "cell": {"a": 3.506}, "sites": [["Ca", "1a", 0, 0, 0], ["Pd", "1b", 0.5, 0.5, 0.5]]}}, "notes_on_the_results": {"notes": ["The crystal lies 11 meV per atom above another structure of this formula, one built by analogy with a form of EuPd, in space group Cmcm. That structure has a formation energy of −0.670 eV per atom and 23.3 Å³ per atom, and is listed with 4 atoms in its primitive cell. On its own mesh of k-points, that structure's gap is zero in r²SCAN.", "The relaxed crystal is itself among the listed phases, one from the Materials Project, and the Materials Project or the COD lists a sample in its space group.", "No lower state came from starting with parallel spins."]}, "run_times": {"relaxation_and_ground_state": ["r²SCAN single point, 4 runs (2 atoms): from 1 s (1,372 k-points, light settings) to 5 s (1,372 k-points, spin-polarised, light settings) on 4 vCPUs, summing to 12 s.", "r²SCAN relaxation, 2 runs (2 atoms): 9 s (5,324 k-points, 3 steps) and 10 s (2,000 k-points, 4 steps) on 4 vCPUs.", "r²SCAN single point with band energies (2 atoms, 11×11×11 k-mesh, bands at 176 k-points): 4 s on 4 vCPUs (Intel Xeon 6975P-C).", "Together these used 2.3 vCPU-minutes."]}}